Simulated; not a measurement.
{"formula": "UPdGa", "space_group": "P-62m", "property": "electric field gradients and quadrupole couplings", "method": {"name": "r²SCAN", "program": "our DFT code", "known_error": "In our tests on 74 crystals, none a known magnet or with a U, 83 quadrupole couplings lay typically 10% from the measured ones, but small ones can be far off, and in four salts with nearly degenerate d orbitals Fe's Mössbauer splittings were mostly 1.6 to 3 times too large."}, "notes": ["The gradients are for atoms at rest. Vzz is the tensor's principal value of largest size. A coupling is the size of eQVzz/h, for the isotope's tabulated quadrupole moment Q (Stone, IAEA, INDC(NDS)-0833, 2021). A site's number counts its element's sites in the structure's order.", "Spin–orbit coupling is left out, which can move the gradients at and beside U. In our tests it moved some heavy elements' by next to nothing, and Bi's in Bi₂Se₃ by over half.", "The remaining notes are on the crystal's structure and ground state.", "A real form can lie above another if it is made at high pressure or temperature. DFT can also misrank two forms, as r²SCAN puts rutile above anatase, and hcp Co above bcc.", "A partly filled 5f shell has several states in r²SCAN, and a calculation can end in one that is up to 0.1 eV per atom above the lowest, with another gap and another ranking of the magnetic orders. In our tests, r²SCAN's volumes for metals with moments on uranium ran from 4% too small to 7% too large.", "DFT can miss strong correlation in the 5f bands of uranium, so the real states at the Fermi level may be quite different.", "r²SCAN can give a metal moments that are too large, or that the real one lacks, and can choose the wrong order."], "caution": "Some of these results are doubtful; see the notes after them.", "structure": {"cell": {"a": 7.096, "c": 4.112}, "sites": [["U", "3f", 0.4217, 0, 0], ["Pd", "1a", 0, 0, 0], ["Pd", "2d", "1/3", "2/3", 0.5], ["Ga", "3g", 0.7624, 0, 0.5]], "relaxed_in": "r²SCAN", "starting_structure": "a calculated one from the Materials Project"}, "values": {"sites": {"U": {"Vzz_1e21_V_per_m2": null}, "Pd1": {"Vzz_1e21_V_per_m2": -3.86, "asymmetry": 0.43, "isotope": "105Pd", "quadrupole_coupling_size_MHz": 61.6, "highest_NQR_line_MHz": 17.9}, "Pd2": {"Vzz_1e21_V_per_m2": 13.7, "asymmetry": 0.07, "isotope": "105Pd", "quadrupole_coupling_size_MHz": 218, "highest_NQR_line_MHz": 65.4}, "Ga": {"Vzz_1e21_V_per_m2": 3.89, "asymmetry": 0.76, "Vzz_axis": "at right angles to c", "isotope": "69Ga", "quadrupole_coupling_size_MHz": 16.1, "highest_NQR_line_MHz": 8.79}}}, "ground_state": {"method": "r²SCAN", "program": "our DFT code", "energy_above_hull_meV_per_atom": 28, "magnetic_order": "antiferromagnetic"}, "notes_on_the_results": {"notes": ["In 10²¹ V/m², Vzz comes out as −16.9 (asymmetry 0.50) at U. That isn't given as a value, since the f shell may be partly filled, and this calculation can't be relied on for which of its orbitals are filled.", "By Löwdin's projections, Ga's p orbital along the axis of Vzz holds 0.67 electrons, and the two across it 0.78 each on average. These counts move charge from anions to cations, so they compare only between sites with like neighbours, and to about 0.03 electron. In our tests an imbalance of under 0.2 electron followed the gradient poorly.", "The gradient at Pd1 and Pd2 is what is left of large parts that cancel. In our repeats of gradients over 0.3 × 10²¹ V/m² that passed our other checks, our DFT code's and VASP's sizes differed by over a quarter at 3 of 36 sites of Pd and 12 of 55 of Pt.", "At Pd1 and Pd2, a coarser mesh of k-points may change the gradient by up to a quarter, or by 0.04 × 10²¹ V/m² where it is small.", "The gradients are those of the magnetic state, whose order, uneven filling of the orbitals or slight distortion can give a site a gradient or an asymmetry that the structure's symmetry forbids. Where it makes a site's atoms differ, the largest is given. Vzz runs from +3.56 to +3.89 at Ga. An NQR line leaves out the hyperfine field of that order, which would split it.", "The remaining notes are on the crystal's structure and ground state.", "The crystal lies 28 meV per atom above another structure of this formula, one from Alexandria in space group P6_3/mmc.", "The ground state's moments on uranium are the spins alone, without the orbital moments that spin–orbit coupling brings. The real moments on uranium, and their order, may be quite different, and in many such metals they vanish.", "In its magnetic order, a distortion shifts atoms by up to 0.03 Å, which is averaged out in the structure that is given."]}, "run_times": {"this_property": ["Our DFT code, r²SCAN single point with electric field gradients, 2 runs (18 atoms, spin-polarised): 4.3 min (256 k-points) and 7.7 min (576 k-points) on 16 vCPUs (AMD EPYC).", "Our DFT code, r²SCAN single point (18 atoms, 288 k-points, spin-polarised): 5.1 min on 16 vCPUs (AMD EPYC).", "Together these used 4.6 vCPU-hours."]}}